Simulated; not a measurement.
{"formula": "Ca5ScAu6", "space_group": "Cmmm", "property": "plasma frequency and Fermi velocity", "method": {"name": "r²SCAN", "program": "The DFT code and BoltzTraP2 26.3.1", "known_error": "In our tests on 28 metals, its plasma frequencies missed the measured ones by 13% in the median and were mostly too high, most of all in the magnets Fe and FeSn, at 1.7 and 2.6 times the measured."}, "notes": ["BoltzTraP2 interpolated the bands from 2290 irreducible k-points. The sums over the Fermi surface are at 300 K, without spin–orbit coupling. The plasma frequency is Drude's, unscreened. All electrons are taken to have one mean free path λ, which isn't calculated. Correlations that make electrons heavier are left out."], "values": {"plasma_frequency_eV": 5.23, "rms_fermi_velocity_1e5_m_per_s": 6.11, "resistivity_times_mean_free_path_1e-16_ohm_m2": 11.7, "lowest_plasma_frequency_eV": 4.81, "highest_plasma_frequency_eV": 5.53, "resistivity_times_mean_free_path_along_best_axis_1e-16_ohm_m2": 10.4, "resistivity_times_mean_free_path_along_worst_axis_1e-16_ohm_m2": 13.7}, "structure": {"cell": {"a": 5.018, "b": 15.268, "c": 7.105}, "sites": [["Ca", "2a", 0, 0, 0], ["Ca", "4i", 0, 0.333, 0], ["Ca", "4j", 0, 0.3302, 0.5], ["Sc", "2d", 0, 0, 0.5], ["Au", "4l", 0, 0.5, 0.2799], ["Au", "8n", 0, 0.1548, 0.2612]], "relaxed_in": "r²SCAN", "starting_structure": "a calculated one from the Alexandria database"}, "ground_state": {"method": "r²SCAN", "program": "dft", "energy_above_hull_meV_per_atom": 43, "magnetic_order": "none"}, "notes_on_the_results": {"notes": ["The plasma frequency is 5.53 eV along c, 5.34 along a and 4.81 along b, with a root mean square of 5.23. On their own k-mesh, these sums have 0.64 states per eV and atom at the Fermi level.", "The resistivity times λ is 10.4 × 10⁻¹⁶ Ω m² along c, 11.3 along a and 13.7 along b, with a harmonic mean of 11.7."]}, "run_times": {"this_property": ["r²SCAN single point with band energies, 11 runs (12 atoms, 162 k-points): from 11 s (bands at 136 k-points) to 40 s (bands at 847 k-points) on 16 vCPUs, summing to 4.9 min.", "BoltzTraP2, band interpolation and Boltzmann transport, 5 runs (12 atoms, 7 bands): from 6 s (60 irreducible k-points) to 33 s (2,290 irreducible k-points) on 4 vCPUs (Intel Xeon), summing to 63 s.", "Together these used 83 vCPU-minutes."]}}